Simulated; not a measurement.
{"formula": "Fr2YbAgBr6", "space_group": "Fm-3m", "property": "electric field gradients and quadrupole couplings", "method": {"name": "r²SCAN+rVV10", "program": "dft", "known_error": "In our tests on 74 crystals, none a known magnet or with a U, 83 quadrupole couplings lay typically 10% from the measured ones, but small ones can be far off, and in four salts with nearly degenerate d orbitals Fe's Mössbauer splittings were mostly 1.6 to 3 times too large."}, "notes": ["The gradients are for atoms at rest. Vzz is the tensor's principal value of largest size. A coupling is the size of eQVzz/h, for the isotope's tabulated quadrupole moment Q (Stone, IAEA, INDC(NDS)-0833, 2021).", "Spin–orbit coupling is left out, which can move the gradients at and beside Yb. In our tests it moved some heavy elements' by next to nothing, and Bi's in Bi₂Se₃ by over half.", "The gradients are those of the magnetic state, whose order, uneven filling of the orbitals or slight distortion can give a site a gradient or an asymmetry that the structure's symmetry forbids. Where it makes a site's atoms differ, the largest is given. An NQR line leaves out the hyperfine field of that order, which would split it.", "The remaining notes are on the crystal's structure and ground state.", "Nearly all the compounds of Fr from which the hull is built are copies of like elements' compounds, so a missing competing phase is likelier than usual.", "r²SCAN binds trivalent Yb too weakly, by about 0.6 eV for each Yb atom beyond its usual error, and divalent YbCl₂ by 0.4, in our tests against measurement. It also puts Yb's filled 4f levels too high, which narrows the gap of a compound of divalent Yb or closes it.", "Beside the open 4f shell of trivalent Ce, Eu or Yb, the gap in r²SCAN+rVV10 usually opens at the 4f levels, and was 4 to 8 times too narrow in our tests on five oxides.", "r²SCAN+rVV10 can choose the wrong magnetic order, or give one to a crystal that really has none."], "caution": "Some of these results are doubtful; see the notes after them.", "structure": {"cell": {"a": 11.113}, "sites": [["Fr", "8c", 0.25, 0.25, 0.25], ["Ag", "4a", 0, 0, 0], ["Yb", "4b", 0.5, 0.5, 0.5], ["Br", "24e", 0.2521, 0, 0]], "relaxed_in": "r²SCAN+rVV10", "starting_structure": "a guess, made by putting other elements into another crystal's structure, with its cell estimated from like compounds, by learned potentials and a fit to DFT's volumes"}, "values": {"sites": {"Fr": {"Vzz_1e21_V_per_m2": null}, "Ag": {"Vzz_1e21_V_per_m2": null}, "Yb": {"Vzz_1e21_V_per_m2": null}, "Br": {"Vzz_1e21_V_per_m2": 16.8, "asymmetry": 0.04, "Vzz_axis": "along ⟨100⟩ (along its bonds to Ag and Yb)", "isotope": "79Br", "quadrupole_coupling_size_MHz": 125, "highest_NQR_line_MHz": 62.7}}}, "ground_state": {"method": "r²SCAN+rVV10", "program": "dft", "energy_above_hull_meV_per_atom": 0, "magnetic_order": "antiferromagnetic"}, "notes_on_the_results": {"notes": ["In 10²¹ V/m², Vzz comes out as −0.36 (asymmetry 0.00) at Fr and −0.01 (asymmetry 0.00) at Ag. That isn't given as a value, since it changes much with the k-points.", "In 10²¹ V/m², Vzz comes out as +5.5 (asymmetry 0.00) at Yb. That isn't given as a value, since the f shell may be partly filled, and this calculation can't be relied on for which of its orbitals are filled.", "At Br, a coarser mesh of k-points changes the gradient by 14%.", "Among the atoms of Br, Vzz lies along 3 different directions.", "By Löwdin's projections, Br's p orbital along the axis of Vzz holds 1.76 electrons, and the two across it 1.88 each on average. These counts move charge from anions to cations, so they compare only between sites with like neighbours, and to about 0.03 electron. In our tests an imbalance of under 0.2 electron followed the gradient poorly.", "The remaining notes are on the crystal's structure and ground state.", "In its magnetic order, a distortion strains the crystal by up to 0.5% and shifts atoms by up to 0.02 Å, which is averaged out in the structure that is given."]}, "run_times": {"this_property": ["r²SCAN+rVV10 single point with electric field gradients, 2 runs (20 atoms, spin-polarised): 4.5 min (256 k-points) and 6.8 min (196 k-points) on 16 vCPUs (Intel Xeon).", "r²SCAN+rVV10 single point (20 atoms, 196 k-points, spin-polarised): 1.9 min on 16 vCPUs (AMD EPYC).", "Together these used 3.5 vCPU-hours."]}}